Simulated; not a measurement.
{"step": "MoO2Br2* → MoOBr2* + O*", "face": "Mo(110)", "about": "Part of a network of reactions for the thermal atomic layer deposition of Mo on itself. The slab was cut from the crystal at rev-vdW-DF2's lattice (a = 3.149 Å), and is 6.7 Å thick, with its lowest 50% of atoms held. In rev-vdW-DF2's tests of this slab with Cl, CO and an adatom, a finer k-mesh than the energies' moved an energy of adsorption by up to 0.03 eV (1.5%), a wider cell (where the site was the same) by 0.02 eV (0.8%), and more held layers by 0.02 eV (0.9%), where the percentages are of those energies' mean size. ", "method": "Plane-wave PAW DFT in our DFT code. rev-vdW-DF2 made the structures and vibrations, from starts that learned potentials proposed, and r²SCAN+rVV10, optB88-vdW and RPBE are single points on those structures. optB88-vdW is close kin to rev-vdW-DF2, so their agreement shows little, and RPBE has no dispersion, so it binds large fragments too weakly. A star marks what is adsorbed. Each fragment is alone in its cell on a clean face, where a film that grows is crowded and rough. Energies are electronic, with no zero-point energy unless they say so. The slab is Mo64, with its lowest 32 atoms held, in a cell of 1.12 nm² by 22.5 Å, with a dipole correction. Its k-mesh is 2×2 shifted for structures and 3×3 for energies, which are extrapolated from a Gaussian smearing of 0.2 eV. Each energy had a search for lower electronic states. rev-vdW-DF2's also tested for a magnet, and the other methods have spin only where it found one. Wavenumbers are with the slab held still, so by the reduced mass the stretch of a bond to one of its atoms is too low, by up to about half where that atom is much the lighter. Reactants and products are each at their lowest found, and apart, from runs that aren't among those timed here. For a metal complex that any cycle doses, a whole silane, H2, O2, O3 and N2O, that is only among the forms in which it lands from the gas. Free molecules and solids were relaxed in rev-vdW-DF2 too, in cells and meshes of their own, and each method has one cutoff for them and the slab. Atoms count as bonded within 1.22 times the sum of their covalent radii plus 0.1 Å, and hollows of different stacking aren't told apart.", "search": "The learned potential PET-MAD began 18 scans and 40 guesses with the bonds half made, and refined the lowest, which it also tried at 24 other places. Another learned potential climbed from 32 copies of the lowest tops. DFT tried 4 of the lowest paths, and a lower one may exist. Moves between sites and conformers are taken to be faster than the step. One calculator jumped between all these structures, which is the likely cause of any warning on its trajectory's energy.", "known_errors": ["Against 15 barriers of small molecules on Ru, Rh, Ir and NiAl, derived from measurements (three are those of functionals that match molecular beams, one of them RPBE), the mean absolute error was 0.41 eV (46% of the mean size) in rev-vdW-DF2, 0.50 (55%) in r²SCAN+rVV10, 0.35 (39%) in optB88-vdW and 0.16 (18%) in RPBE. On average rev-vdW-DF2 put the 7 from the gas 0.56 eV (77%) too low, the 5 splittings on the surface 0.29 eV (31%) too low and the 3 recombinations 0.28 eV (22%) too high. In rev-vdW-DF2, 29 differences between them of over 0.2 eV (0.87 on average) were 58% off, and 86% had the right sign. So rev-vdW-DF2 missed our pass mark (0.2 eV and 25%, with differences under 50% off and 85% right in sign). RPBE met it. Trends between faces are barely tested. No measured case had a halogen, a precursor or a large ligand, or was on Mo or a silicide.", "In all 26 whole reactions that were checked against tabulated enthalpies (of metal halides, carbonyls and RuO₄), all four methods put the way from the gaseous precursor to the film too far uphill, by a mean 1.6 to 1.9 eV a molecule (47% to 57% of the mean size). Their spread doesn't show this error, and how it's shared among the steps is unknown.", "A random 162 steps were searched again on PET-MAD alone, about three times as hard and from another seed. In rev-vdW-DF2 its top was over 0.1 eV lower (about 14% of a typical barrier) in 24, and that much higher in 11. Only 10 of the lower ones were converged saddles that lead to the products, and those were at most 0.5 eV lower.", "As a test of the program alone, VASP made r²SCAN+rVV10 single points on the same structures for 1099 steps of smaller fragments without spin. Its barriers differed from our DFT code's by a mean 0.004 eV (0.6% of their mean size), and by at most 0.03."], "outcome": "The top is a saddle that was converged on DFT's forces, with a negative curvature along its mode. DFT relaxations from its two sides gave the structures before and after it. Those could stop at 0.05 eV/Å, so either may be a shelf and no true minimum.", "top_above_the_reactants_eV": {"rev-vdW-DF2": 0.36, "r²SCAN+rVV10": 0.34, "optB88-vdW": 0.34, "RPBE": 0.33, "range": "0.03 eV, 9% of their mean size (0.02 eV without RPBE)"}, "top_above_the_free_molecule_eV": {"rev-vdW-DF2": -5.08, "r²SCAN+rVV10": -5.71, "optB88-vdW": -5.03, "RPBE": -2.97, "range": "2.74 eV, 58% of their mean size (0.68 eV without RPBE)", "signs": "agree"}, "reaction_energy_eV": {"rev-vdW-DF2": -0.08, "r²SCAN+rVV10": -0.15, "optB88-vdW": -0.09, "RPBE": -0.13, "range": "0.07 eV, 62% of their mean size (0.07 eV without RPBE)", "signs": "agree"}, "rates": {"about": "By transition-state theory, at kT/h over the highest in free energy of the top and the two sides, with no tunnelling, diffusion or count of equivalent paths. Where two fragments meet, a constant is per site, and is to be multiplied by both coverages. The adsorbate's atoms vibrate harmonically on a rigid slab, with imaginary modes and those under 50 cm⁻¹ raised to that, which understates the entropy of what is loosely bound.", "°C": [200, 300, 400], "forward": {"rev-vdW-DF2_zero_point_change_to_the_top_eV": -0.02, "rev-vdW-DF2_prefactor_over_the_top_at_300_°C_per_s": "3.2e+12", "log10_rate_constant_per_s": {"rev-vdW-DF2": [8.9, 9.5, 10.0], "r²SCAN+rVV10": [9.1, 9.7, 10.2], "optB88-vdW": [9.0, 9.6, 10.1], "RPBE": [9.2, 9.8, 10.2], "range": [0.3, 0.3, 0.2], "range_without_RPBE": [0.2, 0.2, 0.2]}}, "backward": {"rev-vdW-DF2_zero_point_change_to_the_top_eV": 0.0, "rev-vdW-DF2_prefactor_over_the_top_at_300_°C_per_s": "9.7e+11", "log10_rate_constant_per_s": {"rev-vdW-DF2": [7.3, 8.1, 8.7], "r²SCAN+rVV10": [6.8, 7.7, 8.3], "optB88-vdW": [7.4, 8.2, 8.7], "RPBE": [7.1, 8.0, 8.6], "range": [0.6, 0.5, 0.4], "range_without_RPBE": [0.6, 0.5, 0.4]}}, "from_the_gas": {"about": "Of an ideal gas that is trapped at every collision, and then either leaves or takes this step, on 15 sites a nm².", "collisions_per_site_and_s_at_10_Pa": [4800.0, 4300.0, 4000.0], "log10_chance_per_collision": {"rev-vdW-DF2": [0.0, 0.0, 0.0], "r²SCAN+rVV10": [0.0, 0.0, 0.0], "optB88-vdW": [0.0, 0.0, 0.0], "RPBE": [0.0, 0.0, 0.0], "range": [0.0, 0.0, 0.0], "range_without_RPBE": [0.0, 0.0, 0.0]}}}, "in_rev-vdW-DF2": {"apart": {"MoO2Br2*": "Mo to 4 Mo; Br to 3 Mo; Br to 2 Mo; O to 2 Mo; O to 3 Mo", "MoOBr2*": "Mo to 4 Mo; Br to 3 Mo (×2); O to 3 Mo", "O*": "O to 3 Mo"}, "along_the_path": {"before": {"eV_against_the_top_on_the_structures_mesh": -0.18, "parting_Mo1–O5_Å": 2.19, "bonded": "Mo to 4 Mo; Br to 2 Mo; Br to 3 Mo; O to 3 Mo (×2)"}, "top": {"eV_against_the_top_on_the_structures_mesh": 0.0, "parting_Mo1–O5_Å": 2.71, "bonded": "Mo to 4 Mo; Br to 3 Mo; Br to 2 Mo; O to 3 Mo (×2)"}, "after": {"eV_against_the_top_on_the_structures_mesh": -0.78, "parting_Mo1–O5_Å": 3.41, "bonded": "Mo to 4 Mo; Br to 3 Mo (×2); O to 3 Mo (×2)"}}, "at_the_top": {"bonds_to_the_slab_Å": {"Mo1–Mo(s)": [2.42, 2.59, 2.64, 3.35], "Br2–Mo(s)": [2.78, 2.79, 3.05], "Br3–Mo(s)": [2.78, 2.79], "O4–Mo(s)": [2.11, 2.13, 2.2], "O5–Mo(s)": [2.07, 2.1, 2.12]}, "own_bonds_Å": {"Mo1–Br2": 2.63, "Mo1–Br3": 2.72, "Mo1–O4": 2.14}, "bader_charge_e": -2.51, "bader_charges_e": {"Mo1": 0.71, "Br2": -0.49, "Br3": -0.52, "O4": -1.1, "O5": -1.1}, "work_function_eV": {"clean": 4.84, "with_it": 4.43}, "d_band_centre_of_the_bonded_atoms_when_clean_eV": -0.21, "largest_move_of_a_slab_atom_Å": 0.13, "wavenumbers_cm-1": "41i 60 67 82 107 120 172 182 214 239 316 338 349 435 453", "structure_Å": "Mo1 0.00 0.00 1.89; Br2 0.74 -2.47 2.38; Br3 2.46 1.01 2.48; O4 -1.94 -0.79 1.45; O5 -1.16 2.39 1.34; Mo(s) -0.69 -1.80 0.09; Mo(s) -1.65 0.80 0.07; Mo(s) 2.07 -1.84 0.02; Mo(s) 1.24 0.80 -0.02; Mo(s) 0.27 -4.36 0.03; Mo(s) 3.90 0.77 0.11; Mo(s) -3.40 -1.72 0.10; Mo(s) -2.55 3.36 0.06; Mo(s) 0.20 3.32 0.10"}}, "notes": ["Past the top further bonds part, to give MoOBr* + Br* + O*, so the path doesn't end at the equation's products, and any backward rate follows only from detailed balance."], "doubts": ["Some of these results are doubtful; see the notes after them."], "notes_on_the_results": {"doubts": ["On PET-MAD the molecule broke as it landed in 97 of 112 tries, so it probably also has a faster way to split than this one."]}, "run_times": ["a search for a fragment's poses with the learned potential PET-MAD (69 atoms): 492 s on 16 vCPUs (AMD EPYC).", "a search for a step's saddles with the learned potential PET-MAD (69 atoms): 865 s on 16 vCPUs (AMD EPYC).", "rev-vdW-DF2 search for a saddle and its ends in our DFT code, with the learned potential PET-MAD choosing the steps (69 atoms): 1,908 s on 16 vCPUs (AMD EPYC).", "rev-vdW-DF2 relaxation of a slab in our DFT code (64 atoms): 29 s on 16 vCPUs (AMD EPYC).", "rev-vdW-DF2 single point on a slab in our DFT code, with a search for lower electronic states, 3 runs (64 to 69 atoms): 19 to 317 s each on 16 vCPUs (AMD EPYC).", "r²SCAN+rVV10 single point on a slab in our DFT code, with a search for lower electronic states, 2 runs (64 to 69 atoms): 123 to 148 s each on 16 vCPUs (AMD EPYC).", "optB88-vdW single point on a slab in our DFT code, with a search for lower electronic states, 2 runs (64 to 69 atoms): 37 to 64 s each on 16 vCPUs (AMD EPYC).", "RPBE single point on a slab in our DFT code, with a search for lower electronic states, 2 runs (64 to 69 atoms): 32 to 57 s each on 16 vCPUs (AMD EPYC).", "searches for saddles and their ends with a learned potential, and not DFT (69 atoms): 5 s on one shared H100.", "rev-vdW-DF2 force constants of an adsorbate by finite differences in our DFT code (69 atoms): 443 s on 16 vCPUs (AMD EPYC)."]}